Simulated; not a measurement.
{"formula": "Ca2NCl", "space_group": "R-3m", "property": "relaxed structure and formation energy", "method": {"name": "r²SCAN", "program": "our DFT code", "known_error": "On compounds other than oxides and halides in our tests, it missed measured formation enthalpies by 0.06 eV per atom and volumes by 1.6% on average. Its competing phases and elements may have used any of our builds. Put on one zero, their energies agreed within 0.13 meV per atom in nine of ten, but about one magnetic run in fifty ended in another state."}, "notes": ["A learned potential took the relaxation's first steps, and DFT finished it. No distortion of lower symmetry was looked for, except any that an order of spins or orbitals brings, so the crystal may be unstable against one.", "The hull is built from a list of measured and predicted phases of these elements, in the same method. Most of those were relaxed by a learned potential and then loosely by DFT, which in a few left the potential's cell as it was.", "The formation energy is relative to fcc Ca, N₂ molecules and Cl₂ molecules.", "The gap in r²SCAN is typically 20 to 30% too narrow, by our tests."], "values": {"formation_energy_eV_per_atom": -1.828, "energy_above_hull_meV_per_atom": 0, "cohesive_energy_eV_per_atom": 4.39, "band_gap_eV": 2.71, "gap_is_direct": true, "least_direct_gap_eV": 2.71, "density_g_per_cm3": 2.84, "volume_Å3_per_atom": 18.93, "magnetic_order": "none", "dimensions_of_bonding": 3, "is_polar": false, "nearest_neighbours_Å": {"Ca–N": 2.43, "Ca–Cl": 2.95}, "neighbours": {"Ca": "3 N at 2.43 Å and 3 Cl at 2.95 Å [CaN₃Cl₃ octahedron, angles 76 to 97°]", "N": "6 Ca at 2.43 Å", "Cl": "6 Ca at 2.95 Å"}, "shortest_distances_of_other_pairs_Å": {"Ca–Ca": 3.23}, "lowest_mixture_of_other_formulas": [{"formula": "Ca4N2Cl", "space_group": "R-3m", "share_of_atoms": 0.538, "formation_energy_eV_per_atom": -1.426, "structure_is_from": "Alexandria"}, {"formula": "Ca3NCl3", "space_group": "P2_1/m", "share_of_atoms": 0.404, "formation_energy_eV_per_atom": -2.198, "structure_is_from": "Alexandria"}, {"formula": "CaN2", "space_group": "I4/mmm", "share_of_atoms": 0.058, "formation_energy_eV_per_atom": -0.648, "structure_is_from": "the Materials Project"}], "energy_above_that_mixture_meV_per_atom": -135}, "structure": {"cell": {"a": 3.647, "c": 19.728}, "sites": [["Ca", "6c", 0, 0, 0.2713], ["N", "3a", 0, 0, 0], ["Cl", "3b", 0, 0, 0.5]], "relaxed_in": "r²SCAN", "before_relaxation": {"source": "a calculated one from the Materials Project", "space_group": "R-3m", "cell": {"a": 3.658, "c": 19.726}, "sites": [["Ca", "6c", 0, 0, 0.2711], ["N", "3a", 0, 0, 0], ["Cl", "3b", 0, 0, 0.5]]}}, "notes_on_the_results": {"notes": ["Through its 3 N and 3 Cl, Ca shares edges with 12 Ca, and corners with 6 Ca (Ca–N/Cl–Ca 180°).", "An estimate puts this formula's other structure higher. It rests on a stored DFT result in ABINIT's r²SCAN, shifted by a fit to the scale of our DFT code's r²SCAN. Only the shift depends on a structure that a learned potential relaxed. The nearest is in space group P6_3/mmc, and is estimated to lie about 5 meV per atom higher.", "The relaxed crystal is itself among the listed phases, one from the Materials Project, and the Materials Project or the COD lists a sample in its space group.", "No moments survive from a start with parallel spins.", "The band gap is direct, at the zone-boundary point k = (0, 0.5, 1). Here k is in the reciprocal axes of the conventional cell."]}, "run_times": {"relaxation_and_ground_state": ["Our DFT code, r²SCAN single point, 2 runs (4 atoms): 5 s (196 k-points, spin-polarised) and 5 s (500 k-points) on 4 vCPUs (AMD EPYC).", "Our DFT code, r²SCAN relaxation (4 atoms, 196 k-points, 5 steps): 6 s on 4 vCPUs (AMD EPYC).", "Our DFT code, r²SCAN single point with band energies, 2 runs (4 atoms, 196 k-points): 3 s (bands at 5 k-points) and 6 s (bands at 98 k-points) on 4 vCPUs (AMD EPYC).", "Together these used 1.7 vCPU-minutes."]}}